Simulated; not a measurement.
{"formula": "HgCd3Te4", "space_group": "I-42m", "property": "band gap", "method": {"name": "HSE06, without phonons or spin–orbit coupling, but for the values that name the coupling", "program": "dft", "known_error": "In our tests on 150 semiconductors to which it gave 1 to 4 eV, HSE06 missed the measured gap by 0.3 eV on average, and was up to about 1 eV too narrow in ionic ones."}, "notes": ["The change that spin–orbit coupling makes to the gap is from HSE06 made self-consistent with it.", "In our tests on 16 gaps under 4 eV, HSE06 with the coupling was 0.2 eV narrower than measured on average, and it can be 1 eV narrower in an ionic crystal."], "values": {"band_gap_eV": 1.15, "gap_type": "direct", "valence_top_at": "Γ", "conduction_bottom_at": "Γ", "least_direct_gap_eV": 1.15, "band_gap_with_spin_orbit_eV": 0.85, "least_direct_gap_with_spin_orbit_eV": 0.85}, "measured": ["Measured on Cd0.75Hg0.25Te (alloy, F-43m): optical gap 1.03 eV (film, electrodeposited, annealed at 300 C, optical absorption).", "Measured on Cd0.75Hg0.25Te (alloy, F-43m): optical gap 1.15 eV (film, electrodeposited as x = 0.72, annealed at 300 C with Hg loss, optical absorption)."], "structure": {"cell": {"a": 6.518, "c": 13.042}, "sites": [["Hg", "2a", 0, 0, 0], ["Cd", "2b", 0, 0, 0.5], ["Cd", "4d", 0, 0.5, 0.25], ["Te", "8i", 0.2494, 0.2494, 0.3747]], "relaxed_in": "r²SCAN+rVV10", "starting_structure": "a calculated one from the Alexandria database"}, "ground_state": {"method": "r²SCAN+rVV10", "program": "dft", "energy_above_hull_meV_per_atom": 3, "band_gap_eV": 0.74, "band_gap_with_spin_orbit_eV": 0.49, "magnetic_order": "none"}, "run_times": {"this_property": ["HSE06 single point, 2 runs (8 atoms): 8 s (16 k-points) and 23 s (75 k-points) on 16 vCPUs.", "HSE06+SOC single point (8 atoms, 16 k-points): 49 s on 16 vCPUs (AMD EPYC).", "Together these used 21 vCPU-minutes."]}}